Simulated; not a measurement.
{"formula": "Mn2InC", "space_group": "P6_3/mmc", "property": "optical response and colour of a metal", "method": {"name": "r²SCAN", "program": "dft", "known_error": "In our tests on 21 metals, its reflectance near 633 nm missed the measured one by 4 percentage points in the median, but by 19 to 28 in copper, TiN and AuAl₂, and in an earlier test by 38 in VN."}, "notes": ["The spectrum is that of independent particles, without local fields or spin–orbit coupling. The free electrons' damping isn't calculated, but taken as 0.1 eV. The transitions between bands are smeared by 0.1 eV, and their lifetimes, which would smooth peaks and dips, are left out.", "A reflectance is a flat surface's at normal incidence, and the colour is that of its mirror reflection in daylight. They and ε are means over polarisations. The film is free-standing and has that mean ε, and the sunlight is AM1.5G. The sphere is far smaller than the wavelength, and a value for a range is a mean over photon energy.", "These are the figures of the magnetic order that is given, and can change much with that order. The plasma energy and colour can be far off if the moments are false.", "The lowest plasmon is taken as the first energy at which ε₁ rises through zero with an ε₂ under 2, or under 5 if that zero is sharp. The strongest peak of energy loss can lie far higher. Over 8 eV ε₁ often grazes zero, so the plasmon can be many eV wide, and another zero could have counted. Its energy hasn't been tested against measurement.", "The remaining notes are on the crystal's structure and ground state.", "r²SCAN can give a metal moments that are too large, or that the real one lacks, and can choose the wrong order."], "values": {"unscreened_plasma_energy_of_free_electrons_eV": 2.65, "least_unscreened_plasma_energy_over_polarisations_eV": 2.04, "polarisation_of_plasmon_and_onset": "across c", "lowest_plasmon_eV": 12.3, "interband_onset_eV": null, "reflectance_percent": {"450 nm": 49, "550 nm": 51, "633 nm": 53, "650 nm": 52}, "permittivity_at_633_nm": {"ε1": 6.2, "ε2": 23}, "interband_ε2": {"0.5 eV": 35, "0.75 eV": 26, "1 eV": 30, "1.25 eV": 32, "1.5 eV": 32, "2 eV": 23, "3 eV": 18, "5 eV": 16}, "colour_CIELAB": {"L*": 77, "a*": 0, "b*": 2, "C*": 2}, "sunlight_absorbed_by_an_opaque_piece_percent": 46, "daylight_through_a_10_nm_film_percent": 21, "width_of_hyperbolic_range_eV": 0.0, "absorption_of_a_small_sphere_in_water_um2_per_um3": {"400 to 700 nm": 12, "700 to 1350 nm": 3.9}, "mean_interband_ε2_from_800_to_2500_nm": 31}, "structure": {"cell": {"a": 3.017, "c": 13.061}, "sites": [["Mn", "4f", "1/3", "2/3", 0.5756], ["In", "2c", "1/3", "2/3", 0.25], ["C", "2a", 0, 0, 0]], "relaxed_in": "r²SCAN", "starting_structure": "a calculated one from the Open Quantum Materials Database"}, "ground_state": {"method": "r²SCAN", "program": "dft", "energy_above_hull_meV_per_atom": 35, "magnetic_order": "antiferromagnetic"}, "notes_on_the_results": {"notes": ["The free electrons' plasma energy is 2.65 eV (2.9 across c and 2.0 along c). The plasmon is given for light polarised across c, where the crystal conducts best. That polarisation's ε₁ first rises through zero at 0.43 eV, but with an ε₂ of 48 that is too damped to count as a plasmon. The lowest zero that is sharp, or has little loss, is the plasmon at 12.30 eV.", "Up to 8 eV, the mean ε₂ of the transitions between bands has local peaks of 36 at 1.4 eV and 16 at 5.0 eV. For light polarised across c, the ε₂ of the transitions between bands is already over 1 at 0.3 eV, the lowest energy that is looked at, so no onset is given. A clear window, in which it stays under 1 just above the plasmon, is looked for only where the plasmon lies under 5 eV.", "The absorption of a small sphere of it in water has no strong, clear peak between 0.5 and 5 eV, but rises to 36 μm² per μm³ by 5 eV. The sphere's plasmon needs ε₁ near −3.5 and a small ε₂.", "From 4.09 eV to 4.98 eV, ε₁ is negative for one polarisation and positive for another, and that is the widest of several such stretches. But to count as hyperbolic it has to be larger in size than ε₂ in both, and no such range is 0.05 eV wide. Within that stretch it comes nearest at 4.29 eV, where ε is −2.1 + 11i across c and 2.2 + 11i along c."]}, "run_times": {"this_property": ["r²SCAN single point with independent-particle optics (8 atoms, 1,024 k-points, 103 bands, k·p interpolation between the k-points, spin-polarised): 55 s on 16 vCPUs (AMD EPYC)."]}}